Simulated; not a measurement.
{"series": "Knocking atoms off bare Cu(111), then modified (added I: 4 in the cell, or 6.1 per nm²), along the normal", "what_changes": "the kicked atoms", "about": "These values are gathered from the members' own records, and the series may have further members that aren't given here. A pair of members is compared in the methods that have both. The methods disagree on it if two put it in opposite orders, each by more than any stated margin, and it's otherwise too close to tell if one is within that margin. Signs are counted likewise. A percentage is null where the mean size is within the margin. Agreement between methods doesn't show that they're right.", "quantities": [{"quantity": "the least kick that takes it off, in eV", "methods_and_checks": ["Molecular dynamics in r²SCAN in VASP, on few k-points, with each threshold found to within 3%. Where surfaces are compared, each has one site, chosen for its few bonds to the host, and beside a foreign atom if any is. It needn't be the easiest site. A group's atoms all get the same velocity, and the threshold for a recoil of just one of them could be quite different. A sample was searched again in other functionals. Three thresholds in r²SCAN were checked against electron-beam damage. A threshold's largest part is the energy to free an atom, which was checked by 24 elements' cohesive energies, without zero-point or spin–orbit terms. In r²SCAN those are a mean of 0.36 eV (6%) off, and the differences between elements 0.51 eV (25%), of which 94% have the right sign. The three thresholds meet the marks that were set beforehand, but those differences miss theirs, of 20%, so a comparison between elemental solids is rough."], "members": [{"member": "CuI from atom 48, with 11 bonds to Cu", "r²SCAN": 5.85}, {"member": "I from atom 60, with 3 bonds to Cu", "note": "Its own record lists doubts.", "r²SCAN": 3.05}]}, {"quantity": "the frozen removal energy, in eV", "methods_and_checks": ["In VASP, on few k-points. The energy to take the kicked atoms far away with every atom frozen, theirs and the slab's, as single points on the r²SCAN structure. The slab and the free atoms are each neutral, and each the lowest that a few starting spins led to. The other methods start from r²SCAN's electronic states, and only rVV10 has long-range dispersion. Nothing relaxes, so it's more than a desorption energy. It can't be measured."], "members": [{"member": "CuI from atom 48, with 11 bonds to Cu", "r²SCAN": 4.64, "r²SCAN+rVV10": 5.23, "PBEsol": 4.95, "RPBE": 2.88}, {"member": "I from atom 60, with 3 bonds to Cu", "note": "Its own record lists doubts.", "r²SCAN": 2.84, "r²SCAN+rVV10": 3.16, "PBEsol": 3.08, "RPBE": 2.09}], "agreement": {"margin": 0.1, "all methods": {"on_each_member's_sign": {"agree": 2, "disagree": 0}, "on_each_pair's_order": {"agree": 1, "disagree": 0}}, "r²SCAN+rVV10 against r²SCAN": {"on_each_member's_sign": {"agree": 2, "disagree": 0}, "on_each_pair's_order": {"agree": 1, "disagree": 0}, "mean_difference": 0.455, "mean_absolute_difference_as_percent_of_the_mean_size": 12.2, "mean_absolute_difference_in_changes_between_members_as_percent_of_their_mean_size": 15.0}, "PBEsol against r²SCAN": {"on_each_member's_sign": {"agree": 2, "disagree": 0}, "on_each_pair's_order": {"agree": 1, "disagree": 0}, "mean_difference": 0.275, "mean_absolute_difference_as_percent_of_the_mean_size": 7.4, "mean_absolute_difference_in_changes_between_members_as_percent_of_their_mean_size": 3.9}, "RPBE against r²SCAN": {"on_each_member's_sign": {"agree": 2, "disagree": 0}, "on_each_pair's_order": {"agree": 1, "disagree": 0}, "mean_difference": -1.25, "mean_absolute_difference_as_percent_of_the_mean_size": 33.6, "mean_absolute_difference_in_changes_between_members_as_percent_of_their_mean_size": 56.1}}}]}